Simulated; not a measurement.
{"formula": "HoN", "space_group": "Fm-3m", "property": "relaxed structure and ground state", "method": {"name": "PBE", "program": "our DFT code", "in_general": "The crystal is relaxed with density functional theory in our DFT code, a plane-wave PAW code, using PBE, a GGA functional, with spin. DFT starts from a learned potential's guess (PET-MAD or PET-OMat) where that lies near the starting structure, and from the starting structure too where the guess goes far. A few collinear magnetic orders are tried wherever a moment survives, and the relaxation keeps the starting symmetry unless such an order lowers it. All this is at 0 K, for perfectly ordered crystals, without zero-point energy, spin–orbit coupling, a Hubbard U or long-range dispersion forces.", "caveats": ["Holding 4f in the core can leave false steps in formation energy against La and Lu, which keep it in the valence. We haven't measured them in PBE. A frozen 4f shell overstates the lanthanides' contraction. In our r²SCAN tests against measured cells, insulators' volumes were typically 2% too large with Pr or Nd and 1 to 2% too small with Dy to Tm, against 0.5% too large with Y, La or Lu.", "Our PAW files hold the 4f electrons of Ho in the core, as those of a trivalent ion, so its 4f moments and levels are left out unless a method treats that shell by name."]}, "notes": ["Ho is calculated as trivalent, with its 4f electrons held in the core, so their moment and levels are left out. Its PAW file is pslibrary's, regenerated by Quantum ESPRESSO 7.5's atomic code with an added f projector that was set by agreement with VASP.", "Holding 4f in the core can leave false steps in formation energy against La and Lu, which keep it in the valence. We haven't measured them in PBE. A frozen 4f shell overstates the lanthanides' contraction. In our r²SCAN tests against measured cells, insulators' volumes were typically 2% too large with Pr or Nd and 1 to 2% too small with Dy to Tm, against 0.5% too large with Y, La or Lu."], "structure": {"cell": {"a": 4.876}, "sites": [["Ho", "4a", 0, 0, 0], ["N", "4b", 0.5, 0.5, 0.5]], "relaxed_in": "PBE", "starting_structure": "a measured one from the Crystallography Open Database", "before_relaxation": {"space_group": "Fm-3m", "cell": {"a": 4.87}, "sites": [["Ho", "4a", 0, 0, 0], ["N", "4b", 0.5, 0.5, 0.5]]}}, "values": {"volume_Å3_per_atom": 14.49, "density_g_per_cm3": 10.26, "formation_energy_eV_per_atom": -1.719, "band_gap_eV": 0.08, "least_direct_gap_eV": 0.48, "magnetic_order_without_4f_moments": "none"}, "measured": ["Measured at an unlisted temperature: a = 4.870 Å (Child et al., Physical Review 131, 922, 1963; COD 1537714). The relaxed volume is 0.4% larger."], "notes_on_the_results": {"notes": ["Relaxed HoN: space group Fm-3m, 2 atoms in the primitive cell, 14.49 Å³ per atom, 10.26 g/cm³", "Neighbours: Ho has 6 N at 2.44 Å and 12 Ho at 3.45 Å [HoN₆ octahedron]. N has 6 Ho at 2.44 Å.", "Formation energy: −1.719 eV per atom, from hcp Ho (space group P6_3/mmc) and N₂ molecules.", "Magnetism: no moments. No lower state came from starting with parallel spins. Ho's 4f moment is left out, since its 4f electrons are held in the core.", "Band gap (PBE): 0.08 eV, indirect, from Γ to X. The least direct gap is 0.48 eV, at X."]}, "run_times": {"this_calculation": ["Our DFT code, PBE single point, 5 runs (2 atoms): from 1 s (7×7×7 k-mesh, spin-polarised) to 1 s (12×12×12 k-mesh, spin-polarised, light settings) on 4 vCPUs (AMD EPYC), summing to 5 s.", "Our DFT code, PBE relaxation, 2 runs (2 atoms): 2 s (9×9×9 k-mesh, 5 steps) and 4 s (19×19×19 k-mesh, 4 steps) on 4 vCPUs (AMD EPYC).", "Our DFT code, PBE single point with band energies, 2 runs (2 atoms, 12×12×12 k-mesh): 1 s (bands at 233 k-points) and 1 s (bands at 13 k-points) on 4 vCPUs (AMD EPYC).", "Together these used 52 vCPU-seconds."]}}